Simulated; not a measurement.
{"formula": "Sc2RuPdGa4", "space_group": "Amm2", "property": "Mössbauer parameters", "of": {"nucleus": "99Ru"}, "method": {"name": "r²SCAN", "program": "dft", "known_error": "In our tests its isomer shifts missed 11 measured ones by 0.06 mm/s on average, of a range of 1.9."}, "notes": ["The parameters are for atoms at rest. Velocities are for the γ ray of 89.4 keV. The coupling is eQVzz, for the excited level's tabulated quadrupole moment Q of +231 mb (Stone, IAEA, INDC(NDS)-0833, 2021).", "The isomer shift is against Ru metal, from the density at the nucleus by a straight line that is fitted to the measured shifts of 11 sites. Four of those are complex ions, which we calculated in salts of our own choice. We haven't compared this nucleus's calculated couplings with measured ones."], "values": {"sites": {"Ru": {"isomer_shift_mm_per_s": -0.29, "quadrupole_coupling_mm_per_s": 0.17, "Vzz_1e21_V_per_m2": 2.14, "asymmetry": 0.25, "Vzz_axis": "along a"}}}, "structure": {"cell": {"a": 6.474, "b": 4.24, "c": 9.74}, "sites": [["Sc", "2a", 0, 0, 0], ["Sc", "2b", 0.5, 0, 0.1636], ["Ru", "2a", 0, 0, 0.28], ["Pd", "2b", 0.5, 0, 0.8768], ["Ga", "4c", 0.199, 0, 0.7079], ["Ga", "4c", 0.3, 0, 0.447]], "relaxed_in": "r²SCAN", "starting_structure": "a calculated one from the Open Quantum Materials Database"}, "ground_state": {"method": "r²SCAN", "program": "dft", "energy_above_hull_meV_per_atom": 38, "magnetic_order": "none"}, "notes_on_the_results": {"notes": ["By Löwdin's projections, Ru's d orbitals hold 7.55 electrons, and dxy + dx²−y² − (dxz + dyz)/2 − dz² is +0.07, with z along the axis of Vzz. These counts move charge from anions to cations, so they compare only between sites with like neighbours, and to about 0.03 electron. A positive imbalance makes Vzz more positive, but uneven p orbitals, which aren't counted, often outweigh it."]}, "run_times": {"this_property": ["r²SCAN single point with electric field gradients, 2 runs (8 atoms): 23 s (1,350 k-points) and 39 s (3,000 k-points) on 16 vCPUs (AMD EPYC).", "r²SCAN single point (8 atoms, 648 k-points): 56 s on 4 vCPUs (AMD EPYC).", "Together these used 20 vCPU-minutes."]}}